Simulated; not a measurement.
{"formula": "Ti3N2", "space_group": "R-3m", "property": "electron–phonon coupling and superconductivity", "method": {"name": "Harmonic phonons and their coupling to the electrons by linear response in r²SCAN, without spin–orbit coupling, and then the isotropic Eliashberg equations, with an assumed μ* of 0.13, the conventional value (arXiv:cond-mat/9604124), which we take at the phonons' root mean square energy", "program": "dft", "known_error": "In our tests on 39 superconductors it gave 0.3 to 5.5 times the measured transition temperature, and typically 1.3 times, on 20 its λ was typically 1.5 times the value inferred from experiment, and a few metals that hardly superconduct, or don't, got transitions of up to 12 K."}, "notes": ["The mesh of phonons stands for a supercell 11 Å wide. The electrons' smearing of 0.4 eV, with which the phonons were calculated, can hide a weak charge-density wave. For the sums over the Fermi surface, the phonons and their coupling were interpolated onto a much denser mesh.", "A transition temperature of zero means that none was found down to 0.1 K.", "Our own script gets the gap at 0 K, which is Δ and not 2Δ, from the isotropic transition by Mitrović's fit, the coherence length from that gap, and the penetration depth from λ and the plasma energy, as means over directions for a crystal without defects."], "caution": "Some of these results are doubtful; see the notes after them.", "structure": {"cell": {"a": 2.997, "c": 21.503}, "sites": [["Ti", "3a", 0, 0, 0], ["Ti", "6c", 0, 0, 0.2221], ["N", "6c", 0, 0, 0.391]], "relaxed_in": "r²SCAN", "starting_structure": "a guess, made by putting other elements into another crystal's structure, and relaxing or resizing it with learned potentials"}, "values": {"electron_phonon_coupling_lambda": 0.33, "lambda_by_the_element_that_moves": {"Ti": 0.24, "N": 0.1}, "three_lowest_branches_share_of_lambda_percent": 28, "most_strongly_coupled_share_of_the_zone_that_gives_half_of_lambda_percent": 36, "superconducting_temperature_K": 0.12, "superconducting_temperature_at_other_mu_star_K": {"0.10": 0.46, "0.16": 0}, "superconducting_temperature_anisotropic_K": 0.14, "superconducting_temperature_by_mcmillans_formula_K": 0.14, "superconducting_temperature_by_allen_and_dynes_formula_K": 0.14, "superconducting_gap_meV": 0.018, "london_penetration_depth_nm": 80, "coherence_length_nm": 2700, "sommerfeld_coefficient_with_phonon_enhancement_mJ_per_K2_per_mol_of_formula_units": 5.5, "states_of_both_spins_at_fermi_level_per_eV_per_atom": 0.35, "plasma_energy_eV": 2.8, "root_mean_square_fermi_speed_1e6_m_per_s": 0.31, "coupling_weighted_logarithmic_mean_phonon_energy_meV": 36, "coupling_weighted_root_mean_square_phonon_energy_meV": 45, "lambda_times_mean_square_phonon_energy_meV2": 670, "phonon_energy_below_which_half_of_lambda_lies_meV": 34, "highest_phonon_energy_meV": 76}, "ground_state": {"method": "r²SCAN", "program": "dft", "energy_above_hull_meV_per_atom": 10, "magnetic_order": "none"}, "notes_on_the_results": {"notes": ["The anisotropic transition temperature is from equations that let the gap vary over the Fermi surface, and follow the density of states away from the Fermi level. At a quarter of that temperature, the middle 90% of the states at the Fermi level have gaps of 0.014 to 0.027 meV, a spread of 70% of their mean. With a transition under 1 K, that spread is unsure, and isn't among the values.", "With an eighth of the points on the mesh for the Fermi surface, λ comes out 1% higher, and the transition within 0.1 K. The full mesh's density of states is within 3% of the converged one. The phonons' own mesh wasn't refined. The phonons were calculated directly at none of the wavevectors that would double the primitive cell, so an instability there could be missed."]}, "run_times": {"this_property": ["r²SCAN single point, 2 runs (5 atoms): 6 s (200 k-points) and 12 s (2,000 k-points) on 4 vCPUs (Intel Xeon).", "r²SCAN relaxation (5 atoms, 784 k-points, 4 steps): 11 s on 4 vCPUs (Intel Xeon).", "r²SCAN DFPT electron–phonon coupling with its ground state, Boltzmann resistivity and Eliashberg equations (5 atoms, 675 k-points, 25-point q-mesh, 12,800-point fine k- and q-mesh): 18 min on 16 vCPUs (AMD EPYC).", "Together these used 4.7 vCPU-hours."]}}